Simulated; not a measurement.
{"formula": "MnSn2", "space_group": "Fddd", "property": "electric field gradients and quadrupole couplings", "method": {"name": "r²SCAN", "program": "dft", "known_error": "In our tests on 74 crystals, none a known magnet or with a U, 83 quadrupole couplings lay typically 10% from the measured ones, but small ones can be far off, and in four salts with nearly degenerate d orbitals Fe's Mössbauer splittings were mostly 1.6 to 3 times too large."}, "notes": ["The gradients are for atoms at rest. Vzz is the tensor's principal value of largest size. A coupling is the size of eQVzz/h, for the isotope's tabulated quadrupole moment Q (Stone, IAEA, INDC(NDS)-0833, 2021). A site's number counts its element's sites in the structure's order.", "Spin–orbit coupling is left out, which can move the gradients at and beside Sn. In our tests it moved some heavy elements' by next to nothing, and Bi's in Bi₂Se₃ by over half.", "The gradients are those of the magnetic state, whose order, uneven filling of the orbitals or slight distortion can give a site a gradient or an asymmetry that the structure's symmetry forbids. Where it makes a site's atoms differ, the largest is given. An NQR line leaves out the hyperfine field of that order, which would split it.", "The remaining notes are on the crystal's structure and ground state.", "r²SCAN puts grey tin, the reference for Sn, about 0.1 eV per atom too far below white tin, the metal (against the real difference in Mehl et al., arXiv:2010.07168). So a metal's formation energy can be about 0.1 eV too high for each Sn atom, as our fit to measured intermetallics also finds, with a wide scatter. That changes its energy above the hull only where elemental Sn is a competing phase.", "r²SCAN can give a metal moments that are too large, or that the real one lacks, and can choose the wrong order.", "r²SCAN's large moments on Mn made several metals' volumes over 5% too large in our tests."], "caution": "Some of these results are doubtful; see the notes after them.", "values": {"sites": {"Mn": {"Vzz_1e21_V_per_m2": -4.68, "asymmetry": 0.01, "Vzz_axis": "towards a neighbouring Mn", "isotope": "55Mn", "quadrupole_coupling_size_MHz": 37.4, "highest_NQR_line_MHz": 11.2}, "Sn1": {"Vzz_1e21_V_per_m2": -17.5, "asymmetry": 0.46}, "Sn2": {"Vzz_1e21_V_per_m2": -13.5, "asymmetry": 0.49}}}, "structure": {"origin_choice": 2, "cell": {"a": 5.565, "b": 9.705, "c": 18.567}, "sites": [["Mn", "16g", 0.125, 0.125, 0.2524], ["Sn", "16f", 0.125, 0.2903, 0.125], ["Sn", "16g", 0.125, 0.125, 0.5419]], "relaxed_in": "r²SCAN", "starting_structure": "a calculated one from the Alexandria database"}, "ground_state": {"method": "r²SCAN", "program": "dft", "energy_above_hull_meV_per_atom": 56, "magnetic_order": "antiferromagnetic"}, "notes_on_the_results": {"notes": ["Among the atoms of Mn, Vzz lies along 2 different directions.", "By Löwdin's projections, Mn's d orbitals hold 5.76 electrons, and dxy + dx²−y² − (dxz + dyz)/2 − dz² is −0.17, with z along the axis of Vzz. These counts move charge from anions to cations, so they compare only between sites with like neighbours, and to about 0.03 electron. A positive imbalance makes Vzz more positive, but uneven p orbitals, which aren't counted, often outweigh it.", "At Sn1 and Sn2, a coarser mesh of k-points may change the gradient by up to a quarter, or by 0.04 × 10²¹ V/m² where it is small.", "The remaining notes are on the crystal's structure and ground state.", "Another structure of this formula, a measured one (COD 2207460) in space group I4/mcm, lies 6 meV per atom below the crystal."]}, "run_times": {"this_property": ["r²SCAN single point with electric field gradients, 2 runs (12 atoms, spin-polarised): 52 s (375 k-points) and 1.9 min (768 k-points) on 16 vCPUs (AMD EPYC).", "r²SCAN single point (12 atoms, 375 k-points, spin-polarised): 65 s on 16 vCPUs (AMD EPYC).", "Together these used 61 vCPU-minutes."]}}